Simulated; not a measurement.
{"formula": "BaMg6Au4", "space_group": "P-6m2", "property": "electric field gradients and quadrupole couplings", "method": {"name": "r²SCAN", "program": "dft", "known_error": "These runs use's own PAW data, which differ from the ground state's."}, "notes": ["The gradients are for atoms at rest. Vzz is the tensor's principal value of largest size. A coupling is the size of eQVzz/h, for the isotope's tabulated quadrupole moment Q (Stone, IAEA, INDC(NDS)-0833, 2021). A site's number counts its element's sites in the structure's order.", "Spin–orbit coupling is left out, which can move the gradients at and beside Au. In our tests it moved some heavy elements' by next to nothing, and Bi's in Bi₂Se₃ by over half."], "caution": "Some of these results are doubtful; see the notes after them.", "structure": {"cell": {"a": 7.936, "c": 4.366}, "sites": [["Ba", "1a", 0, 0, 0], ["Mg", "3j", 0.5337, 0.4663, 0], ["Mg", "3k", 0.2048, 0.7952, 0.5], ["Au", "1c", "1/3", "2/3", 0], ["Au", "3k", 0.7986, 0.2014, 0.5]], "relaxed_in": "r²SCAN", "starting_structure": "a calculated one from the Alexandria database"}, "values": {"sites": {"Ba": {"Vzz_1e21_V_per_m2": -1.66, "asymmetry": 0.0, "isotope": "137Ba", "quadrupole_coupling_size_MHz": 9.49, "highest_NQR_line_MHz": 4.75}, "Mg1": {"Vzz_1e21_V_per_m2": 0.36, "asymmetry": 0.19, "isotope": "25Mg", "quadrupole_coupling_size_MHz": 1.72, "highest_NQR_line_MHz": 0.512}, "Mg2": {"Vzz_1e21_V_per_m2": 0.47, "asymmetry": 0.42, "isotope": "25Mg", "quadrupole_coupling_size_MHz": 2.24, "highest_NQR_line_MHz": 0.65}, "Au1": {"Vzz_1e21_V_per_m2": -4.34, "asymmetry": 0.0, "Vzz_axis": "along c", "isotope": "197Au", "quadrupole_coupling_size_MHz": 57.4, "highest_NQR_line_MHz": 28.7}, "Au2": {"Vzz_1e21_V_per_m2": 3.7, "asymmetry": 0.12, "Vzz_axis": "along c", "isotope": "197Au", "quadrupole_coupling_size_MHz": 49.0, "highest_NQR_line_MHz": 24.5}}}, "ground_state": {"method": "r²SCAN", "program": "dft", "energy_above_hull_meV_per_atom": 3, "magnetic_order": "none"}, "notes_on_the_results": {"notes": ["At Au1, a coarser mesh of k-points changes the gradient by 25%.", "At Au2, a coarser mesh of k-points changes the gradient by 15%.", "By Löwdin's projections in the DFT code, Au1's d orbitals hold 9.82 electrons, and dxy + dx²−y² − (dxz + dyz)/2 − dz² is 0.00, with z along the axis of Vzz; Au2's d orbitals hold 9.81 electrons, and dxy + dx²−y² − (dxz + dyz)/2 − dz² is 0.00, with z along the axis of Vzz. These counts move charge from anions to cations, so they compare only between sites with like neighbours, and to about 0.03 electron. A positive imbalance makes Vzz more positive, but uneven p orbitals, which aren't counted, often outweigh it.", "The gradient at Au1 and Au2 is less sure than the known error says. Those of linear gold(I) were 11 to 38% too small, and those of square-planar gold(III) up to 1.9 mm/s off, most of all where the measured one is near zero.", "At Ba, Mg1 and Mg2, a coarser mesh of k-points may change the gradient by up to a quarter, or by 0.04 × 10²¹ V/m² where it is small."]}, "run_times": {"this_property": ["r²SCAN single point with electric field gradients (11 atoms, 960 k-points): 84 s on 4 vCPUs (Intel Xeon).", "r²SCAN single point with electric field gradients on a coarser k-mesh as a check (11 atoms, 539 k-points): 71 s on 4 vCPUs (Intel Xeon).", "r²SCAN single point (11 atoms, 539 k-points): 46 s on 4 vCPUs (AMD EPYC).", "Together these used 13 vCPU-minutes."]}}